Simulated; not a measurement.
{"formula": "CuAg7Zn4", "space_group": "P-1", "property": "orbital make-up of the electronic states", "method": {"name": "r²SCAN, with Löwdin's projections of the states", "program": "our DFT code", "known_error": "In our tests on 61 crystals, our DFT code and VASP agreed within 0.05 eV on a centre and 1 point on a share nine times in ten, but another choice of orbitals often changes a share by 10 to 60% of itself, and typically moves a centre by 0.1 eV, or by 0.3 for an early metal's d and 0.7 for a metal's p."}, "notes": ["Our DFT code projects the states on free atoms' orbitals, made orthogonal by Löwdin's method, and our own script averages over energy, so counts and shares are approximate.", "A shell's centre is the mean energy of the middle 80% of its filled states, over all its element's atoms, and its marks are the means around their 10% and 90% points. Its count includes its share of the bonds, so a formally empty shell has one too.", "In our tests against measurement (in arXiv:1505.05245 and arXiv:2007.11150), r²SCAN put the d states of Zn and Cd 1.6 to 3.2 eV too high.", "Energies are from the Fermi level, and states are counted down to −12 eV, or −17 for Zn 3d. A shell may have gaps between its marks, so its centre is a mean and needn't be a level. Weight in a distant band can pull a mark far out, and the centre too.", "Densities of states are of both spins, and are converged to about 5%, except beside narrow peaks and in dips. Those at the Fermi level are averaged over about 0.1 eV, so beside a steep edge they take in its tail."], "caution": "Some of these results are doubtful; see the notes after them.", "structure": {"cell": {"a": 5.042, "b": 5.501, "c": 7.126, "alpha": 73.23, "beta": 95.17, "gamma": 94.71}, "sites": [["Cu", "1a", 0, 0, 0], ["Ag", "1c", 0, 0.5, 0], ["Ag", "2i", 0.173, 0.9139, 0.6722], ["Ag", "2i", 0.3612, 0.3555, 0.3604], ["Ag", "2i", 0.4789, 0.2516, -0.0137], ["Zn", "2i", 0.1315, 0.4078, 0.6735], ["Zn", "2i", 0.3119, 0.873, 0.3151]], "relaxed_in": "r²SCAN", "starting_structure": "a calculated one from the Alexandria database"}, "values": {"filled_shells": {"Cu 3d": {"electrons_per_atom": 9.8, "centre_eV": -2.75, "lower_mark_eV": -4.1, "upper_mark_eV": -2.2}, "Ag 4d": {"electrons_per_atom": 9.9, "centre_eV": -5.13, "lower_mark_eV": -6.5, "upper_mark_eV": -3.8}, "Zn 3d": {"electrons_per_atom": 10.0, "centre_eV": -7.74, "lower_mark_eV": -8.1, "upper_mark_eV": -7.0}}, "states_at_the_fermi_level_per_eV_per_atom": 0.25, "mean_states_per_eV_per_atom_in_ranges_from_the_fermi_level": {"−1.5 to 0 eV": 0.27, "−0.3 to 0 eV": 0.26, "0 to 0.3 eV": 0.26, "0 to 1.5 eV": 0.23}, "shares_at_the_fermi_level_percent": {"Ag 4d": 9, "Cu 3d": 2, "Zn 3d": 1, "the rest": 88}, "states_at_the_fermi_level_per_eV_per_atom_of_its_element": {"Cu 3d": 0.074, "Ag 4d": 0.037, "Zn 3d": 0.005}}, "ground_state": {"method": "r²SCAN", "program": "our DFT code", "energy_above_hull_meV_per_atom": 42, "magnetic_order": "none"}, "notes_on_the_results": {"notes": ["Within 1.5 eV of the Fermi level the density of states, per eV and atom and averaged over about 0.1 eV, is highest (0.30) at the lower end of that range. Within 1.5 eV of the Fermi level it is lowest (0.20) at the upper end of that range.", "The rest of the states lies in shells that aren't named, such as most elements' outer s, or in no orbital, as between the atoms. At the Fermi level it is so large that the named shells are a poor description. Most metals' empty p shells aren't projected on, so their neighbours' counts and shares take in part of that weight.", "The remaining notes are on the crystal's structure and ground state.", "The crystal's relaxation moved far from the starting structure."]}, "run_times": {"this_property": ["Our DFT code, r²SCAN single point with density of states (12 atoms, 245 k-points, 1,690-point k-mesh for the density of states): 63 s on 16 vCPUs (AMD EPYC)."]}}